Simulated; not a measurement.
{"formula": "La4Se3S", "space_group": "Pm-3m", "property": "relaxed structure and formation energy", "method": {"name": "r²SCAN+rVV10", "program": "dft"}, "notes": ["A learned potential took the relaxation's first steps, and DFT finished it. No distortion of lower symmetry was looked for, except any that an order of spins or orbitals brings, so the crystal may be unstable against one.", "The hull is built from a list of measured and predicted phases of these elements, in the same method. Most of those were relaxed by a learned potential and then loosely by DFT, which in a few left the potential's cell as it was.", "The states at the Fermi level are averaged over about 0.1 eV.", "A label such as La1 counts that element's sites, in the structure's order.", "The formation energy is relative to double hcp La, trigonal Se and orthorhombic S₈."], "structure": {"cell": {"a": 6.031}, "sites": [["La", "1a", 0, 0, 0], ["La", "3c", 0, 0.5, 0.5], ["Se", "3d", 0.5, 0, 0], ["S", "1b", 0.5, 0.5, 0.5]], "relaxed_in": "r²SCAN+rVV10", "before_relaxation": {"source": "a calculated one from the Alexandria database", "space_group": "Pm-3m", "cell": {"a": 6.054}, "sites": [["La", "1a", 0, 0, 0], ["La", "3c", 0, 0.5, 0.5], ["Se", "3d", 0.5, 0, 0], ["S", "1b", 0.5, 0.5, 0.5]]}}, "values": {"formation_energy_eV_per_atom": -2.306, "energy_above_hull_meV_per_atom": 16, "cohesive_energy_eV_per_atom": 5.82, "band_gap_eV": 0.0, "states_at_fermi_level_per_eV_per_atom": 0.61, "unenhanced_sommerfeld_coefficient_mJ_per_K2_per_mol_of_atoms": 1.43, "density_g_per_cm3": 6.24, "volume_Å3_per_atom": 27.43, "magnetic_order": "none", "dimensions_of_bonding": 3, "is_polar": false, "nearest_neighbours_Å": {"La–S": 3.02, "La–Se": 3.02}, "neighbours": {"La1": "6 Se at 3.02 Å [LaSe₆ octahedron]", "La2": "4 Se at 3.02 Å and 2 S at 3.02 Å [LaSe₄S₂ octahedron]", "Se": "6 La at 3.02 Å", "S": "6 La at 3.02 Å"}, "lowest_mixture_of_other_formulas": [{"formula": "LaSe", "space_group": "Fm-3m", "share_of_atoms": 0.75, "formation_energy_eV_per_atom": -2.274, "structure_is_from": "the Materials Project"}, {"formula": "LaS", "space_group": "Fm-3m", "share_of_atoms": 0.25, "formation_energy_eV_per_atom": -2.466, "structure_is_from": "the Materials Project"}], "energy_above_that_mixture_meV_per_atom": 16}, "notes_on_the_results": {"notes": ["Through its 6 Se, La1 shares edges with 12 La, and corners with 6 La (La–Se–La 180°). Through its 4 Se and 2 S, La2 shares edges with 12 La, and corners with 6 La (La–S/Se–La 180°).", "Another structure of this formula, one from Alexandria in space group Cmmm, lies 13 meV per atom below the crystal. That structure has a formation energy of −2.319 eV per atom and 27.4 Å³ per atom, and is listed with 8 atoms in its primitive cell. On its own mesh of k-points, that structure's gap is zero in r²SCAN+rVV10.", "No lower state came from starting with parallel or opposed spins."], "on_the_method": {"known_error": "On compounds with a large volume per atom in our tests, it missed measured formation enthalpies by 0.06 eV per atom and volumes by 1.7% on average. Its competing phases and elements may have used any of our builds. Put on one zero, their energies agreed within 0.13 meV per atom in nine of ten, but about one magnetic run in fifty ended in another state."}}, "run_times": {"relaxation_and_ground_state": ["The learned potential PET-MAD, first guess at the structure, which DFT may not use (8 atoms): 13 s on 4 vCPUs (AMD EPYC).", "r²SCAN+rVV10 single point, 9 runs (8 atoms): from 7 s (128 k-points, light settings) to 14 s (128 k-points, spin-polarised, light settings) on 4 vCPUs (AMD EPYC), summing to 99 s.", "r²SCAN+rVV10 single point, 2 runs (16 atoms, spin-polarised, light settings): 7 s (4×4×4 k-mesh) and 10 s (64 k-points) on 16 vCPUs (AMD EPYC).", "r²SCAN+rVV10 relaxation (8 atoms, 256 k-points, 4 steps): 8 s on 16 vCPUs (AMD EPYC).", "r²SCAN+rVV10 single point with band energies (8 atoms, 256 k-points, bands at 72 k-points): 7 s on 16 vCPUs (AMD EPYC).", "Together these used 16 vCPU-minutes."]}}